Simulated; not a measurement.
{"formula": "Sc6NiAg2", "space_group": "Amm2", "property": "magnetic ground state among collinear orders", "method": {"name": "r²SCAN", "program": "dft", "known_error": "On metals with no moment on V to Ni or in an f shell in our tests, it told rightly whether a magnet has a net moment or is an antiferromagnet in 4 of 7, gave moments to 7 of 18 that have no magnetic order, and made weak magnets' moments several times too large. Its competing phases and elements may have used any of our builds. Put on one zero, their energies agreed within 0.13 meV per atom in nine of ten, but about one magnetic run in fifty ended in another state."}, "notes": ["The moments are spins alone, and a site's is that within a sphere whose radius is about 0.4 of its atom's shortest bond.", "A label such as Sc1 counts that element's sites, in the structure's order.", "The polarisation is averaged over about 0.1 eV.", "Moments that are too large can reverse the polarisation's sign, as they do in iron.", "In our tests r²SCAN made most magnetic metals' net moments too large, a few by over half. A weak moment can be several times too large, and even a large one may not be real."], "caution": "Some of these results are doubtful; see the notes after them.", "values": {"magnetic_order": "ferromagnetic", "kind_of_order_is_decided_in_this_method": true, "net_moment_μB_per_formula_unit": 2.77, "magnetisation_T": 0.17, "site_moments_μB": {"Sc1": 0.16, "Sc2": 0.26, "Sc3": 0.27, "Sc4": 0.16, "Ni": 0.11}, "spin_polarisation_at_fermi_level_percent": 20, "list_of_orders": [{"order": "parallel spins", "energy_meV_per_magnetic_atom": 0}, {"order": "no moments", "energy_meV_per_magnetic_atom": 46}]}, "structure": {"cell": {"a": 3.444, "b": 14.379, "c": 7.654}, "sites": [["Sc", "2a", 0, 0, 0], ["Sc", "2b", 0.5, 0, 0.366], ["Sc", "4d", 0, 0.1941, 0.3798], ["Sc", "4e", 0.5, 0.1245, 0.7147], ["Ni", "2a", 0, 0, 0.6234], ["Ag", "4e", 0.5, 0.1676, 0.0831]], "relaxed_in": "r²SCAN", "starting_structure": "a calculated one from the Alexandria database"}, "ground_state": {"method": "r²SCAN", "program": "dft", "energy_above_hull_meV_per_atom": 68}, "notes_on_the_results": {"notes": ["By their coarse meshes of k-points, the list's energies can be several meV off.", "This is the lowest state found from nine collinear starts. The list's distances and energies, per Sc, are from rougher runs with fewer k-points, on the structure relaxed from parallel spins. With the two compared states relaxed and with the full k-points, the best other state lies 41 meV per Sc higher."]}}